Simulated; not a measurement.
{"material": "amorphous Ni₆₇Mo₁₉Cu₁₄", "family": "amorphous metals", "design": {"base": "Ni", "second": "Cu", "second_percent": 14, "third": "Mo", "third_percent": 19, "fourth": null, "fourth_percent": 0}, "nominal_atomic_percent": {"Cu": 14.0, "Mo": 19.0, "Ni": 67.0}, "method": "One cell of this glass, which learned potentials quenched from the melt and DFT then relaxed. One cell's values scatter about the glass's. So fast a quench leaves more disorder than a real glass has, and the composition may really crystallise or unmix. VASP then calculated the cells in r²SCAN at one k-point, without spin. A cell counts as relaxed if no force is over 0.15 eV/Å. For the moduli, our DFT code relaxed the atoms of this cell further, to a tolerance of 0.01 eV/Å, in r²SCAN at one k-point, at VASP's volume and with spin treated as in VASP. No atom moved by more than 0.05 Å. Our DFT code then relaxed the atoms again under each of six strains, at ±1%. A cell gives no moduli if an atom then moves by over 0.15 Å. One k-point is coarse for a metal, so a finer mesh could move the moduli either way. The moduli are Voigt's averages, an upper bound. Neighbours are counted within the mean of their solid-angle shells, and their means are over the atoms. The mean bond length averages each kind of bond's median. The formation energy is from the elements' crystals and molecules, whose runs had their own cutoff and k-meshes, with no correction.", "check_against_measurements": {"summary": "Against measurements on amorphous metals, this method's mean error, and its root-mean-square error in a change, were: density 3% high and 9% (31 cases); Young's modulus 9% low and 17% (58 cases, and 2 with no value). Over amorphous materials of all sorts, they were 1% high and 2% for 50 bond lengths, and 1% high and 13% for 53 coordination numbers. No formation energy or thermal conductivity was compared. Magnetisations were compared almost only for alloys rich in Fe, Co and Ni. The spins start parallel, so a dilute alloy can keep a moment here and really be no ferromagnet, as Co₄₅Y₅₅ did, with 0.12 T. Moduli for which DFT relaxed the atoms under strain, as here, weren't compared with measurements. In those that were, a learned potential proposed how the atoms shift, which relaxes them less fully, and so gives stiffer values. So this record's method is probably further below measured moduli, on average, than that comparison shows.", "properties": {"density": {"bar": "missed, with an error in a change of 9%, against a bar of 5.5% and 80% for predicting no change", "least_change_taken_as_resolved": "10%"}, "Young's modulus": {"bar": "unchecked", "least_change_taken_as_resolved": "22%"}}}, "atoms_in_the_cell": {"Cu": 14, "Mo": 19, "Ni": 67}, "density_g_per_cm3": 9.41, "youngs_modulus_gpa": 105.228, "mean_coordination": 12.12, "mean_bond_length_angstrom": 2.536, "formation_energy_ev_per_atom": 0.15, "bulk_modulus_gpa": 216.915, "shear_modulus_gpa": 37.074, "failures": [], "structure_from_the_learned_potential": {"cubic_cell_side_angstrom": 10.54, "positions_angstrom": {"Cu": [[4.369, 4.455, 7.884], [9.16, 6.914, 3.0], [2.379, 2.284, 4.612], [1.829, 7.832, 8.128], [2.652, 7.055, 2.396], [7.472, 9.587, 3.762], [0.85, 7.722, 3.523], [0.672, 2.005, 2.908], [4.655, 2.459, 3.751], [3.193, 4.974, 3.465], [2.155, 5.464, 7.468], [1.455, 4.359, 5.292], [8.379, 2.224, 5.674], [10.296, 0.241, 1.573]], "Mo": [[0.286, 1.882, 6.471], [4.503, 2.057, 6.624], [8.058, 4.862, 4.47], [8.853, 9.811, 10.232], [2.251, 1.511, 8.95], [5.769, 1.605, 0.98], [9.111, 8.633, 7.424], [4.998, 8.558, 9.08], [7.078, 3.975, 0.585], [1.45, 10.299, 4.229], [7.217, 2.788, 3.062], [9.826, 4.327, 6.708], [5.772, 5.794, 6.092], [6.302, 5.872, 8.681], [8.744, 6.334, 0.457], [1.027, 9.755, 9.968], [6.781, 1.572, 7.452], [2.974, 8.913, 5.844], [0.842, 3.539, 0.667]], "Ni": [[6.342, 0.995, 4.826], [6.882, 7.114, 4.356], [2.682, 5.196, 0.927], [0.566, 3.402, 8.613], [5.445, 0.009, 2.755], [5.709, 8.165, 2.572], [9.747, 10.4, 5.571], [3.147, 0.789, 2.602], [3.888, 4.322, 5.559], [4.038, 0.372, 4.785], [1.811, 7.565, 0.118], [7.339, 4.167, 7.25], [3.646, 10.464, 0.302], [3.11, 9.837, 8.345], [4.781, 4.821, 10.35], [6.107, 6.976, 0.33], [6.983, 9.959, 8.598], [0.776, 5.604, 9.576], [5.092, 10.118, 6.95], [2.631, 4.067, 9.409], [7.698, 7.792, 9.256], [2.482, 0.732, 6.507], [10.182, 7.675, 9.423], [9.783, 9.383, 3.349], [1.72, 1.262, 0.802], [5.94, 3.112, 9.121], [2.719, 3.043, 2.19], [2.381, 3.129, 7.094], [0.755, 10.064, 7.532], [4.037, 8.204, 0.802], [4.081, 7.086, 7.136], [1.868, 9.411, 1.79], [0.955, 4.556, 2.973], [9.094, 0.471, 7.896], [6.114, 9.662, 0.412], [3.585, 9.042, 3.36], [7.112, 5.894, 2.269], [5.611, 4.904, 3.793], [9.976, 3.394, 4.337], [6.471, 8.024, 7.064], [7.454, 9.991, 6.176], [9.08, 1.138, 3.639], [4.958, 0.841, 9.08], [4.735, 6.115, 1.949], [10.279, 1.479, 9.832], [9.171, 4.532, 2.189], [6.18, 3.32, 5.422], [9.09, 2.3, 1.37], [4.931, 3.784, 1.857], [8.843, 8.113, 5.091], [7.644, 1.425, 9.944], [3.53, 6.52, 9.42], [0.022, 6.573, 7.254], [10.25, 8.359, 1.231], [4.341, 6.944, 4.376], [0.436, 6.117, 1.408], [8.814, 5.646, 8.653], [7.823, 8.372, 1.555], [7.792, 0.312, 1.754], [8.849, 2.754, 8.26], [10.308, 6.022, 4.908], [0.562, 8.375, 5.79], [8.182, 6.361, 6.493], [3.766, 2.464, 0.093], [9.305, 3.952, 10.192], [2.189, 6.634, 5.351], [5.466, 8.979, 4.953]]}}, "structure_relaxed_by_dft": {"cubic_cell_side_angstrom": 10.545, "positions_angstrom": {"Cu": [[4.539, 4.288, 7.842], [9.085, 6.896, 3.028], [2.361, 2.308, 4.585], [1.787, 7.805, 8.129], [2.457, 6.952, 2.399], [7.33, 9.527, 3.825], [0.729, 7.847, 3.533], [0.69, 2.163, 2.814], [4.668, 2.43, 3.702], [3.196, 4.901, 3.48], [2.513, 5.599, 7.281], [1.421, 4.396, 5.37], [8.36, 2.199, 5.674], [10.378, 0.26, 1.63]], "Mo": [[0.304, 1.891, 6.405], [4.506, 1.983, 6.544], [8.035, 4.822, 4.54], [8.925, 9.814, 10.302], [2.293, 1.473, 8.925], [5.781, 1.61, 1.072], [9.135, 8.689, 7.51], [5.075, 8.604, 9.17], [7.261, 3.946, 0.458], [1.297, 10.386, 4.155], [7.258, 2.87, 3.019], [9.71, 4.237, 6.78], [5.662, 5.876, 6.15], [6.269, 5.967, 8.666], [8.591, 6.38, 0.521], [0.964, 9.708, 9.951], [6.757, 1.581, 7.482], [2.793, 8.95, 5.764], [1.098, 3.501, 0.574]], "Ni": [[6.369, 0.995, 4.715], [6.855, 7.034, 4.345], [2.768, 5.193, 0.826], [0.548, 3.338, 8.593], [5.366, 10.499, 2.728], [5.668, 8.155, 2.605], [9.737, 10.384, 5.582], [3.074, 0.745, 2.656], [3.894, 4.211, 5.554], [4.057, 0.32, 4.784], [1.844, 7.538, 0.07], [7.238, 4.158, 7.277], [3.718, 10.479, 0.337], [3.089, 9.773, 8.344], [4.872, 4.86, 10.324], [6.042, 7.021, 0.39], [7.053, 9.988, 8.614], [0.995, 5.619, 9.367], [5.074, 10.068, 6.98], [2.72, 4.065, 9.283], [7.684, 7.843, 9.356], [2.475, 0.72, 6.485], [10.162, 7.552, 9.451], [9.589, 9.414, 3.31], [1.785, 1.218, 0.78], [5.95, 3.026, 9.201], [2.845, 3.025, 2.134], [2.401, 3.136, 7.104], [0.744, 10.076, 7.515], [3.98, 8.211, 0.854], [4.17, 7.529, 7.144], [1.874, 9.375, 1.718], [0.98, 4.65, 2.925], [9.121, 0.638, 7.879], [6.19, 9.731, 0.432], [3.487, 8.977, 3.378], [7.04, 5.703, 2.267], [5.568, 4.892, 3.873], [10.02, 3.417, 4.375], [6.594, 8.067, 7.103], [7.465, 10.091, 6.213], [9.193, 1.21, 3.66], [4.942, 0.802, 9.062], [4.652, 6.149, 2.019], [10.364, 1.442, 9.811], [9.212, 4.512, 2.258], [6.183, 3.298, 5.416], [9.129, 2.308, 1.221], [5.098, 3.848, 1.827], [8.747, 8.13, 5.167], [7.573, 1.312, 10.037], [3.628, 6.55, 9.363], [0.044, 6.447, 7.256], [10.259, 8.31, 1.263], [4.282, 6.902, 4.359], [0.366, 6.002, 1.148], [8.722, 5.628, 8.703], [7.809, 8.416, 1.614], [7.834, 0.359, 1.88], [8.673, 2.948, 8.692], [10.235, 5.992, 4.927], [0.476, 8.305, 5.848], [8.135, 6.323, 6.515], [3.838, 2.484, 0.04], [9.638, 4.27, 10.356], [2.103, 6.654, 5.125], [5.378, 8.842, 5.043]]}}, "run_times": ["tight r²SCAN relaxation in our DFT code, 4 runs (100 atoms): 29 to 43 s each on 16 vCPUs (AMD EPYC).", "r²SCAN relaxations in our DFT code at a strain of each sign, 19 runs (100 atoms): 55 to 186 s each on 16 vCPUs (AMD EPYC, Intel Xeon)."]}